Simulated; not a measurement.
{"formula": "Ho5Ni2In4", "space_group": "Pbam", "property": "Bader charges", "method": {"name": "r²SCAN, with Bader's analysis of the density", "program": "our DFT code", "known_error": "In our tests on ten compounds of lanthanides with 4f in the core, our DFT code's charge on the lanthanide was 0.03 to 0.08 e higher than VASP's, and no other element's differed by more."}, "notes": ["Sites are numbered by element in the order of the structure's list, and are given only where an element's atoms differ by 0.05 e or more.", "A Bader charge is not an oxidation state: in a salt it's usually smaller, and in an alloy it also counts how the atoms share the space.", "Our own script averages the atoms' charges, and gives any maximum of the density on a bond between two like atoms of a non-metal or metalloid to those atoms.", "Electrons between the atoms, as in an electride, count as an atom's unless the density has a maximum there.", "The remaining notes are on the crystal's structure and ground state.", "Ho is calculated as trivalent, with its 4f electrons held in the core, so their moment and levels are left out. Its PAW file is pslibrary's, regenerated with an added f projector that was set by agreement with VASP."], "values": {"mean_charges_e": {"Ho": 1.36, "Ni": -1.33, "In": -1.04}, "charges_of_unlike_sites_e": {"Ho1": 1.27, "Ho2": 1.31, "Ho3": 1.45, "In1": -0.95, "In2": -1.13}, "mean_basin_volumes_Å3": {"Ho": 18.0, "Ni": 20.6, "In": 29.8}}, "structure": {"cell": {"a": 7.885, "b": 17.77, "c": 3.569}, "sites": [["Ho", "2a", 0, 0, 0], ["Ho", "4g", 0.116, 0.4124, 0], ["Ho", "4g", 0.2463, 0.222, 0], ["Ni", "4h", 0.0256, 0.3045, 0.5], ["In", "4h", 0.0719, 0.8479, 0.5], ["In", "4h", 0.2069, 0.5701, 0.5]], "relaxed_in": "r²SCAN", "starting_structure": "a calculated one from the Materials Project"}, "ground_state": {"method": "r²SCAN", "program": "our DFT code", "energy_above_hull_meV_per_atom": 1, "magnetic_order_without_4f_moments": "none"}, "run_times": {"this_property": ["Our DFT code, r²SCAN single point with Bader charges (22 atoms, 200 k-points): 54 s on 16 vCPUs (AMD EPYC)."]}}